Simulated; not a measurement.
{"formula": "CsPO3", "space_group": "Pnma", "property": "effective masses", "method": {"name": "r²SCAN without spin–orbit coupling or phonons, as the bare bands' conductivity masses, averaged over each edge's carriers at 300 K", "program": "The DFT code and BoltzTraP2 26.3.1", "known_error": "We have no test on bands as narrow as its holes', whose masses depend strongly on the functional, and whose real carriers often hop as small polarons, while in our tests the electrons' masses of 12 semiconductors were 8% off HSE06's."}, "notes": ["A carrier's mass is the harmonic mean over directions.", "The distance to the next band is the least at one k-point, among the states within 0.1 eV of the edge.", "Coordinates of k are in the reciprocal axes of the conventional cell.", "The remaining notes are on the crystal's structure and ground state.", "The gap in r²SCAN is typically 20 to 30% too narrow, by our tests."], "caution": "The crystal's structure or ground state is in some doubt; see the notes after the results.", "structure": {"cell": {"a": 4.588, "b": 6.522, "c": 13.247}, "sites": [["Cs", "4c", 0.2164, 0.25, 0.0969], ["P", "4c", 0.334, 0.25, 0.8219], ["O", "4c", 0.1724, 0.25, 0.7137], ["O", "8d", 0.2212, 0.5531, 0.3753]], "relaxed_in": "r²SCAN", "starting_structure": "a calculated one from the Materials Cloud three-dimensional crystals database, as copied in the data set Massive Atomic Diversity"}, "values": {"electron_mass_mₑ": 0.48, "electron_masses_by_direction_mₑ": {"along c": 0.43, "along a": 0.49, "along b": 0.53}, "electron_density_of_states_mass_mₑ": 0.48, "effective_density_of_conduction_states_at_300_K_per_cm3": 8.4e+18, "conduction_bottom_at": "Γ", "distance_to_the_next_conduction_band_eV": 0.97, "hole_mass_mₑ": 7.8, "hole_masses_by_direction_mₑ": {"along b": 5.8, "along c": 9.3, "along a": 9.5}, "hole_density_of_states_mass_mₑ": 9.4, "effective_density_of_valence_states_at_300_K_per_cm3": 7.2e+20, "valence_top_at": "near k = (0.41, 0, 0)", "distance_to_the_next_valence_band_eV": 0.0}, "ground_state": {"method": "r²SCAN", "program": "dft", "energy_above_hull_meV_per_atom": 13, "magnetic_order": "none"}, "notes_on_the_results": {"notes": ["The remaining notes are on the crystal's structure and ground state.", "The crystal lies 13 meV per atom above another structure of this formula, one from the Materials Project in space group P2_1/c."]}, "run_times": {"this_property": ["r²SCAN single point with band energies, 6 runs (20 atoms, 24 k-points): from 9 s (bands at 39 k-points) to 25 s (bands at 320 k-points) on 16 vCPUs (AMD EPYC), summing to 98 s.", "r²SCAN single point with band energies (20 atoms, 24 k-points, bands at 1 k-point): 13 s on 4 vCPUs (AMD EPYC).", "BoltzTraP2, band interpolation and Boltzmann transport (20 atoms, 6 bands, 394 irreducible k-points): 14 s on 4 vCPUs (AMD EPYC).", "Together these used 28 vCPU-minutes."]}}